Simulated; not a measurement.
{"formula": "CuFeS2", "space_group": "I-42d", "property": "relaxed structure and ground state", "method": {"name": "AM05", "program": "VASP 6.6.1", "in_general": "The crystal is relaxed with density functional theory in VASP, a plane-wave PAW code, using AM05, a GGA functional, with spin. DFT starts from a learned potential's guess (PET-MAD or PET-OMat) where that lies near the starting structure, and from the starting structure too where the guess goes far. A few collinear magnetic orders are tried wherever a moment survives, and the relaxation keeps the starting symmetry unless such an order lowers it. All this is at 0 K, for perfectly ordered crystals, without zero-point energy, spin–orbit coupling, a Hubbard U or long-range dispersion forces. VASP gives the energies, forces and stresses, and our own optimiser moves the atoms and the cell, with the stress corrected for the finite cutoff.", "caveats": ["The ground state's runs didn't search the filling of the open d or f shell, so a state of lower energy, perhaps with a gap, may have been missed."]}, "values": {"volume_Å3_per_atom": 16.97, "density_g_per_cm3": 4.49, "band_gap_eV": 0.0, "magnetic_order": "antiferromagnetic", "net_spin_moment_μB_per_formula_unit": 0.0, "largest_atomic_spin_moment_μB": 2.68}, "structure": {"cell": {"a": 5.165, "c": 10.18}, "sites": [["Cu", "4a", 0, 0, 0], ["Fe", "4b", 0, 0, 0.5], ["S", "8d", 0.2612, 0.25, 0.125]], "relaxed_in": "AM05", "starting_structure": "a measured one from the Crystallography Open Database", "before_relaxation": {"space_group": "I-42d", "cell": {"a": 5.289, "c": 10.422}, "sites": [["Cu", "4a", 0, 0, 0], ["Fe", "4b", 0, 0, 0.5], ["S", "8d", 0.2574, 0.25, 0.125]]}}, "measured": ["Measured at an unlisted temperature: a = 5.289 Å and c = 10.422 Å (Elliot, Acta Crystallographica B, 2010; COD 2104742). The relaxed volume is 6.8% smaller. In the measured cell, the relaxed fractional coordinates put every atom within 0.02 Å of its measured place."], "notes_on_the_results": {"notes": ["Relaxed CuFeS₂: space group I-42d, 8 atoms in the primitive cell, 16.97 Å³ per atom, 4.49 g/cm³", "Neighbours: Cu has 4 S at 2.26 Å [CuS₄ tetrahedron]. Fe has 4 S at 2.19 Å [FeS₄ tetrahedron]. S has 2 Fe at 2.19 Å and 2 Cu at 2.26 Å. The shortest Cu–Cu distance is 3.63 Å, Cu–Fe 3.63 Å and Fe–Fe 3.63 Å.", "Elemental S couldn't be calculated in AM05, so there is no formation energy.", "Magnetism: antiferromagnetic, with no net moment. Spins are opposed in all of the Fe–Fe pairs at 3.63 Å and in none at 5.17 Å. The spins form alternating (001) layers, 2.5 Å apart. The moments within atomic spheres, whose radii are about 0.4 of each atom's shortest bond and so grow with it, are Fe ±2.68 μB.", "This is the lowest state found from 19 collinear starts. On one structure close to the final one, rougher runs with fewer k-points give the states these energies in meV per Fe, by the share of Fe–Fe pairs that are opposed: this order (all at 3.63 Å and none at 5.17 Å), −371; 3/4 at 3.63 Å and half at 5.17 Å, −281; half at 3.63 Å and all at 5.17 Å, −162; half at 3.63 Å and none at 5.17 Å, −160; parallel, 0. With each relaxed and with the full k-points, this state lies 222 meV per Fe below the state without moments. The list leaves out further states, from −61 up.", "Band gap (AM05): none, as the valence and conduction bands overlap, by at least 0.20 eV. The density of states at the Fermi level, averaged over about 0.1 eV, is 0.26 per eV per atom."]}, "run_times": {"this_calculation": ["VASP, AM05 single point, 18 runs (8 atoms): from 24 s (200 k-points, light settings) to 8.6 min (32 k-points, spin-polarised, light settings) on 16 vCPUs, summing to 38 min.", "VASP, AM05 single point, 11 runs (16 atoms, spin-polarised, light settings): from 93 s (100 k-points) to 6.0 min (128 k-points) on 32 vCPUs, summing to 34 min.", "The learned potential PET-OMat, finite-difference Hessian to precondition DFT's relaxation, 9 runs: from 8 s to 13 s (both of those: 8 atoms) on 4 vCPUs, summing to 82 s.", "VASP, AM05 relaxation, 8 runs (8 atoms): from 97 s (400 k-points, 3 steps) to 21 min (128 k-points, spin-polarised, 7 steps) on 16 vCPUs, summing to 64 min.", "VASP, AM05 relaxation (16 atoms, 72 k-points, spin-polarised, 6 steps): 14 min on 32 vCPUs (Intel Xeon).", "VASP, AM05 single point with band energies (8 atoms, 400 k-points, bands at 554 k-points, spin-polarised): 9.7 min on 16 vCPUs (AMD EPYC).", "Together these used 55 vCPU-hours."]}}